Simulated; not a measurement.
{"formula": "Au2Ga2Sn", "space_group": "P6_3/mmc", "property": "relaxed structure and formation energy", "method": {"name": "r²SCAN", "program": "our DFT code", "known_error": "On alloys and other crystals with few anions or none in our tests, it missed measured formation enthalpies by 0.05 eV per atom and volumes by 1.5% on average. Its competing phases and elements may have used any of our builds. Put on one zero, their energies agreed within 0.13 meV per atom in nine of ten, but about one magnetic run in fifty ended in another state."}, "notes": ["A learned potential took the relaxation's first steps, and DFT finished it. No distortion of lower symmetry was looked for, except any that an order of spins or orbitals brings, so the crystal may be unstable against one.", "The values with spin–orbit coupling rest on a further run, with no atom moved. All the others leave it out. In our tests on six compounds, our DFT code and VASP differed by 0.01 eV per atom on average in the coupling's effect on the formation energy.", "The hull is built from a list of measured and predicted phases of these elements, in the same method. Most of those were relaxed by a learned potential and then loosely by DFT, which in a few left the potential's cell as it was.", "In our tests the cohesive energies of 22 transition metals missed by 0.4 eV per atom on average, and a compound carries its elements' errors in proportion.", "The states at the Fermi level are averaged over about 0.1 eV.", "The formation energy is relative to fcc Au, α-Ga and grey Sn.", "Our list of phases has no other structure of this formula, so none was compared.", "r²SCAN puts grey tin, the reference for Sn, about 0.1 eV per atom too far below white tin, the metal (against the real difference in Mehl et al., arXiv:2010.07168). So a metal's formation energy can be about 0.1 eV too high for each Sn atom, as our fit to measured intermetallics also finds, with a wide scatter. That changes its energy above the hull only where elemental Sn is a competing phase."], "values": {"formation_energy_eV_per_atom": -0.197, "energy_above_hull_meV_per_atom": 0, "cohesive_energy_eV_per_atom": 3.35, "band_gap_eV": 0.0, "states_at_fermi_level_per_eV_per_atom": 0.31, "unenhanced_sommerfeld_coefficient_mJ_per_K2_per_mol_of_atoms": 0.74, "density_g_per_cm3": 10.62, "volume_Å3_per_atom": 20.4, "magnetic_order": "none", "formation_energy_with_spin_orbit_eV_per_atom": -0.218, "band_gap_with_spin_orbit_eV": 0.0, "states_at_fermi_level_with_spin_orbit_per_eV_per_atom": 0.31, "dimensions_of_bonding": 3, "is_polar": false, "nearest_neighbours_Å": {"Au–Ga": 2.6, "Au–Sn": 2.87}, "neighbours": {"Au": "4 Ga (1 at 2.60 and 3 at 2.64 Å), 3 Sn at 2.87 Å and 1 Au at 2.91 Å", "Ga": "4 Au (1 at 2.60 and 3 at 2.64 Å), 3 Ga at 2.99 Å and 3 Sn at 3.43 Å", "Sn": "6 Au at 2.87 Å and 6 Ga at 3.43 Å"}, "lowest_mixture_of_other_formulas": [{"formula": "AuGa2", "space_group": "Fm-3m", "share_of_atoms": 0.6, "formation_energy_eV_per_atom": -0.225, "structure_is_from": "the Materials Project"}, {"formula": "AuSn", "space_group": "P6_3/mmc", "share_of_atoms": 0.4, "formation_energy_eV_per_atom": -0.13, "structure_is_from": "the Materials Project"}], "energy_above_that_mixture_meV_per_atom": -10}, "structure": {"cell": {"a": 4.28, "c": 12.853}, "sites": [["Au", "4f", "1/3", "2/3", 0.1368], ["Ga", "4f", "1/3", "2/3", 0.5652], ["Sn", "2b", 0, 0, 0.25]], "relaxed_in": "r²SCAN", "before_relaxation": {"source": "a calculated one, made by putting other elements into a structure from the Materials Project or the Crystallography Open Database and relaxing it with the learned potential PET-OMat", "space_group": "P6_3/mmc", "cell": {"a": 4.365, "c": 12.999}, "sites": [["Au", "4f", "1/3", "2/3", 0.1375], ["Ga", "4f", "1/3", "2/3", 0.5661], ["Sn", "2b", 0, 0, 0.25]]}}, "notes_on_the_results": {"notes": ["The relaxed crystal is itself among the listed phases, one built by analogy with a form of Au₂InGa₂.", "No lower state came from starting with parallel spins."]}, "run_times": {"relaxation_and_ground_state": ["The learned potential PET-MAD, first guess at the structure, which DFT may not use (10 atoms): 13 s on 4 vCPUs (AMD EPYC).", "Our DFT code, r²SCAN single point, 5 runs (10 atoms): from 7 s (192 k-points, light settings) to 19 s (576 k-points) on 4 vCPUs (AMD EPYC), summing to 55 s.", "Our DFT code, r²SCAN relaxation (10 atoms, 243 k-points, 5 steps): 15 s on 16 vCPUs (AMD EPYC).", "Our DFT code, r²SCAN single point with band energies (10 atoms, 243 k-points, bands at 101 k-points): 5 s on 16 vCPUs (AMD EPYC).", "Our DFT code, r²SCAN single point with density of states (10 atoms, 147 k-points, 1,176-point k-mesh for the density of states): 22 s on 4 vCPUs (AMD EPYC).", "Our DFT code, r²SCAN+SOC single point with density of states (10 atoms, 147 k-points, 1,176-point k-mesh for the density of states): 28 s on 16 vCPUs (AMD EPYC).", "Together these used 19 vCPU-minutes."]}}